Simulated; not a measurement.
{"formula": "NiIr3Si2", "space_group": "P-4m2", "property": "Mössbauer parameters", "of": {"nucleus": "193Ir"}, "method": {"name": "r²SCAN", "program": "dft", "known_error": "These runs use's own PAW data, which differ from the ground state's."}, "notes": ["Spin–orbit coupling is left out, which can move the gradients at and beside Ir. In our tests it moved some heavy elements' by next to nothing, and Bi's in Bi₂Se₃ by over half."], "structure": {"cell": {"a": 3.913, "c": 5.553}, "sites": [["Ni", "1a", 0, 0, 0], ["Ir", "1b", 0.5, 0.5, 0], ["Ir", "1c", 0.5, 0.5, 0.5], ["Ir", "1d", 0, 0, 0.5], ["Si", "2g", 0, 0.5, 0.248]], "relaxed_in": "r²SCAN", "starting_structure": "a calculated one from the Open Quantum Materials Database"}, "values": {"sites": {"Ir1": {"isomer_shift_mm_per_s": 0.03, "quadrupole_splitting_mm_per_s": -1.68, "Vzz_1e21_V_per_m2": -10.9, "asymmetry": 0, "Vzz_axis": "along c"}, "Ir2": {"isomer_shift_mm_per_s": -0.22, "quadrupole_splitting_mm_per_s": -0.36, "Vzz_1e21_V_per_m2": -2.33, "asymmetry": 0, "Vzz_axis": "along c"}, "Ir3": {"isomer_shift_mm_per_s": 0.02, "quadrupole_splitting_mm_per_s": 1.66, "Vzz_1e21_V_per_m2": 10.8, "asymmetry": 0, "Vzz_axis": "along c"}}, "mean_isomer_shift_mm_per_s": -0.06}, "ground_state": {"method": "r²SCAN", "program": "dft", "energy_above_hull_meV_per_atom": 34, "magnetic_order": "none"}, "notes_on_the_results": {"notes": ["The parameters are for atoms at rest. Velocities are for the γ ray of 73 keV. The splitting has the sign of eQVzz, for the ground level's tabulated quadrupole moment Q of +751 mb (Stone, IAEA, INDC(NDS)-0833, 2021). A site's number counts its element's sites in the structure's order.", "By Löwdin's projections in the DFT code, Ir1's d orbitals hold 8.16 electrons, and dxy + dx²−y² − (dxz + dyz)/2 − dz² is +0.04, with z along the axis of Vzz; Ir2's d orbitals hold 8.11 electrons, and dxy + dx²−y² − (dxz + dyz)/2 − dz² is −0.04, with z along the axis of Vzz; Ir3's d orbitals hold 8.11 electrons, and dxy + dx²−y² − (dxz + dyz)/2 − dz² is −0.06, with z along the axis of Vzz. These counts move charge from anions to cations, so they compare only between sites with like neighbours, and to about 0.03 electron. A positive imbalance makes Vzz more positive, but uneven p orbitals, which aren't counted, often outweigh it.", "The isomer shift is against Ir metal, from the density at the nucleus by a straight line that is fitted to the measured shifts of 7 sites. So few sites make the known error itself unsure, and five of them are complex ions, which we calculated in salts of our own choice."]}, "run_times": {"this_property": ["r²SCAN single point with electric field gradients (6 atoms, 4,500 k-points): 60 s on 4 vCPUs (Intel Xeon).", "r²SCAN single point with electric field gradients on a coarser k-mesh as a check (6 atoms, 2,048 k-points): 22 s on 4 vCPUs (Intel Xeon).", "r²SCAN single point (6 atoms, 972 k-points): 24 s on 4 vCPUs (AMD EPYC).", "Together these used 7.1 vCPU-minutes."]}}